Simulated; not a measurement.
{"formula": "Hf3Mn2Al", "space_group": "P4/mmm", "property": "magnetic ground state among collinear orders", "method": {"name": "r²SCAN", "program": "dft", "known_error": "On metals of V to Ni other than oxides and halides in our tests, it told rightly whether a magnet has a net moment or is an antiferromagnet in 82 of 96, made strong magnets' net moments 14% too large on average, and gave moments to 13 of 22 that have no magnetic order. Its competing phases and elements may have used any of our builds. Put on one zero, their energies agreed within 0.13 meV per atom in nine of ten, but about one magnetic run in fifty ended in another state."}, "notes": ["The values leave out spin–orbit coupling."], "values": {"magnetic_order": "none", "kind_of_order_is_decided_in_this_method": true, "net_moment_μB_per_formula_unit": 0.0}, "structure": {"cell": {"a": 3.216, "c": 9.663}, "sites": [["Hf", "1a", 0, 0, 0], ["Hf", "2g", 0, 0, 0.3131], ["Mn", "2h", 0.5, 0.5, 0.1697], ["Al", "1d", 0.5, 0.5, 0.5]], "relaxed_in": "r²SCAN", "starting_structure": "a calculated one from the Alexandria database"}, "ground_state": {"method": "r²SCAN", "program": "dft", "energy_above_hull_meV_per_atom": 114}, "notes_on_the_results": {"notes": ["This is the lowest state found from 15 collinear starts. With the two compared states relaxed and with the full k-points, this state lies 70 meV per Mn below the state whose large Mn spins are parallel."]}}